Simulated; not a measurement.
{"formula": "Ni2Pt7", "space_group": "P-31m", "property": "surface energy and work function", "of": {"face": "(1 0 -1 0)", "termination": "NiPt2, with 3 Pt at 1.39 Å beneath it as cut"}, "method": {"name": "r²SCAN on a slab", "program": "dft", "known_error": "In our r²SCAN tests on four faces of Fe and Ni, work functions were 0.25 to 1.0 eV too low, and Fe's mean surface energy matched measurement; other magnets' are untested."}, "notes": ["The slab was started in the crystal's magnetic order, and no other was tried at the face.", "The surface stress is rough: in our test on one face of a metal, it went from 0.8 to 1.9 N/m with the mesh and the thickness.", "The moments are sizes, for each element's outermost atoms, however deep those lie. Each is within a sphere whose radius is about 0.4 of its atom's shortest bond, so a change in that bond at the face changes the value by that alone.", "The cut breaks 31.5 Pt–Pt (2.73 to 2.83 Å), 18.9 Ni–Pt (2.66 to 2.75 Å) and 6.3 Ni–Ni (2.75 Å) bonds per nm², for the two new faces together.", "The slab is bare and stoichiometric. A learned potential (PET-OMat) chose its cut and starting positions, from which r²SCAN relaxed it. A reconstruction may have been missed, and no other thickness was tried.", "The values leave out spin–orbit coupling.", "The remaining notes are on the crystal's structure and ground state.", "r²SCAN can give a metal moments that are too large, or that the real one lacks, and can choose the wrong order."], "structure": {"cell": {"a": 4.765, "c": 6.664}, "sites": [["Ni", "2c", "1/3", "2/3", 0], ["Pt", "1a", 0, 0, 0], ["Pt", "6k", 0.3385, 0, 0.3215]], "relaxed_in": "r²SCAN", "starting_structure": "a calculated one from the Alexandria database", "slab": {"atoms": 54, "thickness_A": 12.4, "surface_cell": {"a": 4.77, "b": 13.33, "gamma": 90.0}}}, "values": {"surface_energy_J_per_m2": 2.15, "work_function_eV": 5.04, "tensile_surface_stress_averaged_over_directions_N_per_m": 1.3, "outer_atoms_move_out_from_slab_middle_A": {"Ni": -0.23, "Pt": -0.14}, "moment_within_spheres_of_topmost_atoms_μB": {"Ni": 1.27}, "their_moment_within_spheres_in_the_crystal_μB": {"Ni": 1.25}}, "ground_state": {"method": "r²SCAN", "program": "dft", "energy_above_hull_meV_per_atom": 0, "magnetic_order": "antiferromagnetic"}, "run_times": {"this_property": ["The learned potential PET-OMat, first guess at the structure, which DFT may not use (18 atoms): 8 s on 4 vCPUs (AMD EPYC).", "The learned potential PET-OMat, screening and relaxations of candidate slabs, 3 runs (at most 96 atoms): from 53 s (1 face) to 2.4 min (8 faces) on 16 vCPUs, summing to 4.3 min.", "r²SCAN relaxation in a fixed cell, 3 runs (spin-polarised, cell with vacuum): from 24 s (18 atoms, 64 k-points, 4 steps) to 3.4 min (54 atoms, 24 k-points, 6 steps) on 16 vCPUs (AMD EPYC), summing to 6.5 min.", "r²SCAN single point, 6 runs (spin-polarised): from 34 s (18 atoms, 720 k-points) to 4.3 min (18 atoms, 912 k-points) on 16 vCPUs, summing to 15 min.", "Together these used 7.0 vCPU-hours.", "These runs were for 3 cuts of its faces together."]}}